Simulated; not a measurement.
{"formula": "KW2O2Br6", "space_group": "Immm", "property": "band gap", "method": {"name": "HSE06, without phonons or spin–orbit coupling", "program": "dft", "known_error": "In our tests HSE06 left no gap in two magnets that are measured to have one of about 1 eV or more."}, "notes": ["The calculation keeps the crystal's symmetry, so it could miss a gap that needs orbitals or charges to order, or atoms to pair.", "Spin–orbit coupling, which is left out, can open a gap in a partly filled 4d or 5d shell.", "An atomic sphere holds only a third to three quarters of a 4d or 5d ion's spin.", "The remaining notes are on the crystal's structure and ground state.", "The magnetic orders were compared without spin–orbit coupling, which is strong on W, and can change which is lowest.", "r²SCAN+U+rVV10 can choose the wrong magnetic order, or give one to a crystal that really has none.", "A U can give moments to a compound with one d electron that really has none, as it does the metal SrVO₃, and VO₂, whose ions really pair."], "caution": "The crystal's structure or ground state is in some doubt; see the notes after the results.", "values": {"band_gap_eV": 0.0, "sizes_of_the_largest_moments_within_atomic_spheres_μB": {"W": 0.62}}, "structure": {"cell": {"a": 3.793, "b": 11.291, "c": 12.936}, "sites": [["K", "2a", 0, 0, 0], ["W", "4h", 0, 0.1712, 0.5], ["O", "4g", 0, 0.3325, 0], ["Br", "4i", 0, 0, 0.3613], ["Br", "8l", 0, 0.3252, 0.3586]], "relaxed_in": "r²SCAN+U+rVV10 (U = 3 eV on W)", "starting_structure": "a calculated one, made by putting other elements into a structure from the Materials Project or the Crystallography Open Database and relaxing it with the learned potential PET-OMat"}, "ground_state": {"method": "r²SCAN+U+rVV10", "program": "dft", "energy_above_hull_meV_per_atom": 16, "band_gap_eV": 0.0, "band_gap_with_spin_orbit_eV": 0.0, "magnetic_order": "antiferromagnetic"}, "notes_on_the_results": {"notes": ["The remaining notes are on the crystal's structure and ground state.", "The crystal's relaxation began in space group C2/m with 11 atoms in the primitive cell, and ended within 0.03 Å of the higher symmetry of space group Immm.", "The ground state's Fermi level lies about 0.7 eV above a gap of about 0.6 eV, with 2 electrons between them for every 22 atoms.", "A U works against bonds between atoms of Mo or W, and favours moments in their place. In this crystal, atoms of Mo or W have moments, and their polyhedra share edges or faces. Not all such neighbours really bond. But if these do, their moments, their couplings and the gap may be false, and a form with shorter bonds may be more stable. An oxide may also seem much more stable than it is: of 36 with such moments, the U lowered the energy above the hull in 28, and by over 100 meV per atom in 11.", "The crystal comes out as a metal with its U, which suits insulators: a U favours moments, and an order of charges or orbitals that would open a gap can be missed."]}, "run_times": {"this_property": ["HSE06 single point with band energies, 2 runs (22 atoms, 20 k-points, bands at 7 k-points, spin-polarised): 71 to 95 s each on 32 vCPUs (AMD EPYC).", "PBEsol+U single point, 3 runs (22 atoms, 12 k-points, spin-polarised): 14 to 19 s each on 4 vCPUs (AMD EPYC), summing to 49 s.", "PBEsol+U search for the lowest filling of the orbitals (22 atoms, 12 k-points, spin-polarised, light settings): 5.7 min on 4 vCPUs (AMD EPYC).", "Together these used 1.9 vCPU-hours."]}}